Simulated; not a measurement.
{"series": "recombinative desorption, as the site changes (reaction: F* + H* → HF(g); crystal: Si; face: (001)-2×1; cover of the other sites: H)", "what_changes": "the site", "about": "These values are gathered from the members' own records, and the series may have further members that aren't given here. A pair of members is compared in the methods that have both. The methods disagree on it if two put it in opposite orders, each by more than any stated margin, and it's otherwise too close to tell if one is within that margin. Signs are counted likewise. A percentage is null where the mean size is within the margin. Agreement between methods doesn't show that they're right.", "quantities": [{"quantity": "the barrier from the lowest earlier minimum on the surface to the saddle, in eV", "methods_and_checks": [{"for": ["at facing atoms of two dimer rows (Si–F and Si–H)", "at the two atoms of one dimer (Si–F and Si–H)"], "about": "Plane-wave PAW DFT on slabs in VASP 6.6.1, with no zero-point terms. A learned potential proposed the structures, r²SCAN+rVV10 converged them, and any other method is a single point on those. This sort of step missed our check against measurements. Against 6 measured barriers to the desorption of H₂ from Si, Ge and diamond, and of HCl and HBr from Ge, with zero-point terms added and the lowest of our mechanisms for each, r²SCAN+rVV10 was off by 0.33 eV on average (15% of their mean size), and too high in 4. On the same structures the error was 0.34 eV (15%) in HSE06-D3(BJ), 0.43 eV (19%) in rev-vdW-DF2, 0.49 eV (21%) in RPBE. Of 8 differences over 0.3 eV between those cases, r²SCAN+rVV10 had the right sign in 8, and was off by 0.63 eV (39%) on average. Most of the references rest on desorption peaks with an assumed prefactor, and are uncertain by about 15%. The largest misses, on diamond, are each for one mechanism. These checks, and any counts of repeated searches, are from calculations in our DFT code, another code. On our DFT code's structures for 81 cases, VASP's barriers and energies differed from that code's by a mean 0.016 eV in r²SCAN+rVV10 (1.4% of their mean size), by 0.009 eV or less in HSE06-D3(BJ) and RPBE (under 1%), and by 0.031 eV in rev-vdW-DF2 (3%). In the 38 quickest of 64 cases that were repeated whole, r²SCAN+rVV10's values differed by a median 0.013 eV (1%). But three of those searches ended with another path or site, and had values up to fourfold, or 1.5 eV, apart. RPBE has no dispersion term, so can put a state that dispersion binds, as it does a large adsorbed molecule, far too high. The methods' agreement is therefore also counted without it. A value “on a cluster” is a hybrid's on the slab, corrected to the named method on a cluster that is cut from it, and so isn't independent of that hybrid's."}, {"for": ["at neighbouring atoms of two dimers in one row (Si–F and Si–H)"], "about": "Plane-wave PAW DFT on slabs in VASP 6.6.1, with no zero-point terms. A learned potential proposed the structures, r²SCAN+rVV10 converged them, and any other method is a single point on those. This sort of step missed our check against measurements. Against 6 measured barriers to the desorption of H₂ from Si, Ge and diamond, and of HCl and HBr from Ge, with zero-point terms added and the lowest of our mechanisms for each, r²SCAN+rVV10 was off by 0.33 eV on average (15% of their mean size), and too high in 4. On the same structures the error was 0.34 eV (15%) in HSE06-D3(BJ), 0.43 eV (19%) in rev-vdW-DF2, 0.49 eV (21%) in RPBE. Of 8 differences over 0.3 eV between those cases, r²SCAN+rVV10 had the right sign in 8, and was off by 0.63 eV (39%) on average. Most of the references rest on desorption peaks with an assumed prefactor, and are uncertain by about 15%. The largest misses, on diamond, are each for one mechanism. These checks, and any counts of repeated searches, are from calculations in our DFT code, another code. On our DFT code's structures for 81 cases, VASP's barriers and energies differed from that code's by a mean 0.016 eV in r²SCAN+rVV10 (1.4% of their mean size), by 0.009 eV or less in HSE06-D3(BJ) and RPBE (under 1%), and by 0.031 eV in rev-vdW-DF2 (3%). In the 38 quickest of 64 cases that were repeated whole, r²SCAN+rVV10's values differed by a median 0.013 eV (1%). But three of those searches ended with another path or site, and had values up to fourfold, or 1.5 eV, apart. RPBE has no dispersion term, so can put a state that dispersion binds, as it does a large adsorbed molecule, far too high. The methods' agreement is therefore also counted without it."}], "members": [{"member": "at facing atoms of two dimer rows (Si–F and Si–H)", "r²SCAN+rVV10": 3.34, "HSE06-D3(BJ)": 3.28, "rev-vdW-DF2": 2.97, "RPBE": 3.05, "ωB97M-V on a cluster": 3.54}, {"member": "at neighbouring atoms of two dimers in one row (Si–F and Si–H)", "note": "Its own record lists a doubt. Its saddle is very loose, or another motion's.", "r²SCAN+rVV10": 3.22, "HSE06-D3(BJ)": 3.04, "rev-vdW-DF2": 2.89, "RPBE": 2.81}, {"member": "at the two atoms of one dimer (Si–F and Si–H)", "note": "Its own record lists a doubt. Its saddle is very loose, or another motion's.", "r²SCAN+rVV10": 2.95, "CCSD(T) on a cluster": 2.96, "HSE06-D3(BJ)": 2.77, "rev-vdW-DF2": 2.67, "RPBE": 2.59, "ωB97M-V on a cluster": 2.98}], "agreement": {"margin": 0.03, "all methods but RPBE and ωB97M-V on a cluster and CCSD(T) on a cluster": {"on_each_member's_sign": {"agree": 3, "disagree": 0}, "on_each_pair's_order": {"agree": 3, "disagree": 0}}, "all methods": {"on_each_member's_sign": {"agree": 3, "disagree": 0}, "on_each_pair's_order": {"agree": 3, "disagree": 0}}, "HSE06-D3(BJ) against r²SCAN+rVV10": {"on_each_member's_sign": {"agree": 3, "disagree": 0}, "on_each_pair's_order": {"agree": 3, "disagree": 0}, "mean_difference": -0.14, "mean_absolute_difference_as_percent_of_the_mean_size": 4.4, "mean_absolute_difference_in_changes_between_members_as_percent_of_their_mean_size": 30.8}, "rev-vdW-DF2 against r²SCAN+rVV10": {"on_each_member's_sign": {"agree": 3, "disagree": 0}, "on_each_pair's_order": {"agree": 3, "disagree": 0}, "mean_difference": -0.327, "mean_absolute_difference_as_percent_of_the_mean_size": 10.3, "mean_absolute_difference_in_changes_between_members_as_percent_of_their_mean_size": 23.1}, "RPBE against r²SCAN+rVV10": {"on_each_member's_sign": {"agree": 3, "disagree": 0}, "on_each_pair's_order": {"agree": 3, "disagree": 0}, "mean_difference": -0.353, "mean_absolute_difference_as_percent_of_the_mean_size": 11.1, "mean_absolute_difference_in_changes_between_members_as_percent_of_their_mean_size": 30.8}, "ωB97M-V on a cluster against r²SCAN+rVV10": {"on_each_member's_sign": {"agree": 2, "disagree": 0}, "on_each_pair's_order": {"agree": 1, "disagree": 0}, "mean_difference": 0.115, "mean_absolute_difference_as_percent_of_the_mean_size": 3.7, "mean_absolute_difference_in_changes_between_members_as_percent_of_their_mean_size": 43.6}}}, {"quantity": "the largest rise on the whole way from the reactants to the products, any desorption included, in eV", "methods_and_checks": [{"for": ["at facing atoms of two dimer rows (Si–F and Si–H)", "at the two atoms of one dimer (Si–F and Si–H)"], "about": "Plane-wave PAW DFT on slabs in VASP 6.6.1, with no zero-point terms. A learned potential proposed the structures, r²SCAN+rVV10 converged them, and any other method is a single point on those. This sort of step missed our check against measurements. Against 6 measured barriers to the desorption of H₂ from Si, Ge and diamond, and of HCl and HBr from Ge, with zero-point terms added and the lowest of our mechanisms for each, r²SCAN+rVV10 was off by 0.33 eV on average (15% of their mean size), and too high in 4. On the same structures the error was 0.34 eV (15%) in HSE06-D3(BJ), 0.43 eV (19%) in rev-vdW-DF2, 0.49 eV (21%) in RPBE. Of 8 differences over 0.3 eV between those cases, r²SCAN+rVV10 had the right sign in 8, and was off by 0.63 eV (39%) on average. Most of the references rest on desorption peaks with an assumed prefactor, and are uncertain by about 15%. The largest misses, on diamond, are each for one mechanism. These checks, and any counts of repeated searches, are from calculations in our DFT code, another code. On our DFT code's structures for 81 cases, VASP's barriers and energies differed from that code's by a mean 0.016 eV in r²SCAN+rVV10 (1.4% of their mean size), by 0.009 eV or less in HSE06-D3(BJ) and RPBE (under 1%), and by 0.031 eV in rev-vdW-DF2 (3%). In the 38 quickest of 64 cases that were repeated whole, r²SCAN+rVV10's values differed by a median 0.013 eV (1%). But three of those searches ended with another path or site, and had values up to fourfold, or 1.5 eV, apart. RPBE has no dispersion term, so can put a state that dispersion binds, as it does a large adsorbed molecule, far too high. The methods' agreement is therefore also counted without it. A value “on a cluster” is a hybrid's on the slab, corrected to the named method on a cluster that is cut from it, and so isn't independent of that hybrid's."}, {"for": ["at neighbouring atoms of two dimers in one row (Si–F and Si–H)"], "about": "Plane-wave PAW DFT on slabs in VASP 6.6.1, with no zero-point terms. A learned potential proposed the structures, r²SCAN+rVV10 converged them, and any other method is a single point on those. This sort of step missed our check against measurements. Against 6 measured barriers to the desorption of H₂ from Si, Ge and diamond, and of HCl and HBr from Ge, with zero-point terms added and the lowest of our mechanisms for each, r²SCAN+rVV10 was off by 0.33 eV on average (15% of their mean size), and too high in 4. On the same structures the error was 0.34 eV (15%) in HSE06-D3(BJ), 0.43 eV (19%) in rev-vdW-DF2, 0.49 eV (21%) in RPBE. Of 8 differences over 0.3 eV between those cases, r²SCAN+rVV10 had the right sign in 8, and was off by 0.63 eV (39%) on average. Most of the references rest on desorption peaks with an assumed prefactor, and are uncertain by about 15%. The largest misses, on diamond, are each for one mechanism. These checks, and any counts of repeated searches, are from calculations in our DFT code, another code. On our DFT code's structures for 81 cases, VASP's barriers and energies differed from that code's by a mean 0.016 eV in r²SCAN+rVV10 (1.4% of their mean size), by 0.009 eV or less in HSE06-D3(BJ) and RPBE (under 1%), and by 0.031 eV in rev-vdW-DF2 (3%). In the 38 quickest of 64 cases that were repeated whole, r²SCAN+rVV10's values differed by a median 0.013 eV (1%). But three of those searches ended with another path or site, and had values up to fourfold, or 1.5 eV, apart. RPBE has no dispersion term, so can put a state that dispersion binds, as it does a large adsorbed molecule, far too high. The methods' agreement is therefore also counted without it."}], "members": [{"member": "at facing atoms of two dimer rows (Si–F and Si–H)", "r²SCAN+rVV10": 3.37, "HSE06-D3(BJ)": 3.28, "rev-vdW-DF2": 3.28, "RPBE": 3.05, "ωB97M-V on a cluster": 3.54}, {"member": "at neighbouring atoms of two dimers in one row (Si–F and Si–H)", "note": "Its own record lists a doubt.", "r²SCAN+rVV10": 3.34, "HSE06-D3(BJ)": 3.17, "rev-vdW-DF2": 3.22, "RPBE": 2.95}, {"member": "at the two atoms of one dimer (Si–F and Si–H)", "note": "Its own record lists a doubt.", "r²SCAN+rVV10": 3.26, "CCSD(T) on a cluster": 3.14, "HSE06-D3(BJ)": 3.06, "rev-vdW-DF2": 2.95, "RPBE": 2.72, "ωB97M-V on a cluster": 3.26}], "agreement": {"margin": 0.03, "all methods but RPBE and ωB97M-V on a cluster and CCSD(T) on a cluster": {"on_each_member's_sign": {"agree": 3, "disagree": 0}, "on_each_pair's_order": {"agree": 2, "disagree": 0, "too_close_to_tell": 1}}, "all methods": {"on_each_member's_sign": {"agree": 3, "disagree": 0}, "on_each_pair's_order": {"agree": 2, "disagree": 0, "too_close_to_tell": 1}}, "HSE06-D3(BJ) against r²SCAN+rVV10": {"on_each_member's_sign": {"agree": 3, "disagree": 0}, "on_each_pair's_order": {"agree": 2, "disagree": 0, "too_close_to_tell": 1}, "mean_difference": -0.153, "mean_absolute_difference_as_percent_of_the_mean_size": 4.6, "mean_absolute_difference_in_changes_between_members_as_percent_of_their_mean_size": 100.0}, "rev-vdW-DF2 against r²SCAN+rVV10": {"on_each_member's_sign": {"agree": 3, "disagree": 0}, "on_each_pair's_order": {"agree": 2, "disagree": 0, "too_close_to_tell": 1}, "mean_difference": -0.173, "mean_absolute_difference_as_percent_of_the_mean_size": 5.2, "mean_absolute_difference_in_changes_between_members_as_percent_of_their_mean_size": 200.0}, "RPBE against r²SCAN+rVV10": {"on_each_member's_sign": {"agree": 3, "disagree": 0}, "on_each_pair's_order": {"agree": 2, "disagree": 0, "too_close_to_tell": 1}, "mean_difference": -0.417, "mean_absolute_difference_as_percent_of_the_mean_size": 12.5, "mean_absolute_difference_in_changes_between_members_as_percent_of_their_mean_size": 200.0}, "ωB97M-V on a cluster against r²SCAN+rVV10": {"on_each_member's_sign": {"agree": 2, "disagree": 0}, "on_each_pair's_order": {"agree": 1, "disagree": 0}, "mean_difference": 0.085, "mean_absolute_difference_as_percent_of_the_mean_size": 2.6, "mean_absolute_difference_in_changes_between_members_as_percent_of_their_mean_size": 154.5}}}, {"quantity": "the reaction energy, in eV", "methods_and_checks": [{"for": ["at facing atoms of two dimer rows (Si–F and Si–H)", "at the two atoms of one dimer (Si–F and Si–H)"], "about": "Plane-wave PAW DFT on slabs in VASP 6.6.1, with no zero-point terms. A learned potential proposed the structures, r²SCAN+rVV10 converged them, and any other method is a single point on those. This sort of step missed our check against measurements. Against 6 measured barriers to the desorption of H₂ from Si, Ge and diamond, and of HCl and HBr from Ge, with zero-point terms added and the lowest of our mechanisms for each, r²SCAN+rVV10 was off by 0.33 eV on average (15% of their mean size), and too high in 4. On the same structures the error was 0.34 eV (15%) in HSE06-D3(BJ), 0.43 eV (19%) in rev-vdW-DF2, 0.49 eV (21%) in RPBE. Of 8 differences over 0.3 eV between those cases, r²SCAN+rVV10 had the right sign in 8, and was off by 0.63 eV (39%) on average. Most of the references rest on desorption peaks with an assumed prefactor, and are uncertain by about 15%. The largest misses, on diamond, are each for one mechanism. These checks, and any counts of repeated searches, are from calculations in our DFT code, another code. On our DFT code's structures for 81 cases, VASP's barriers and energies differed from that code's by a mean 0.016 eV in r²SCAN+rVV10 (1.4% of their mean size), by 0.009 eV or less in HSE06-D3(BJ) and RPBE (under 1%), and by 0.031 eV in rev-vdW-DF2 (3%). In the 38 quickest of 64 cases that were repeated whole, r²SCAN+rVV10's values differed by a median 0.013 eV (1%). But three of those searches ended with another path or site, and had values up to fourfold, or 1.5 eV, apart. RPBE has no dispersion term, so can put a state that dispersion binds, as it does a large adsorbed molecule, far too high. The methods' agreement is therefore also counted without it. A value “on a cluster” is a hybrid's on the slab, corrected to the named method on a cluster that is cut from it, and so isn't independent of that hybrid's."}, {"for": ["at neighbouring atoms of two dimers in one row (Si–F and Si–H)"], "about": "Plane-wave PAW DFT on slabs in VASP 6.6.1, with no zero-point terms. A learned potential proposed the structures, r²SCAN+rVV10 converged them, and any other method is a single point on those. This sort of step missed our check against measurements. Against 6 measured barriers to the desorption of H₂ from Si, Ge and diamond, and of HCl and HBr from Ge, with zero-point terms added and the lowest of our mechanisms for each, r²SCAN+rVV10 was off by 0.33 eV on average (15% of their mean size), and too high in 4. On the same structures the error was 0.34 eV (15%) in HSE06-D3(BJ), 0.43 eV (19%) in rev-vdW-DF2, 0.49 eV (21%) in RPBE. Of 8 differences over 0.3 eV between those cases, r²SCAN+rVV10 had the right sign in 8, and was off by 0.63 eV (39%) on average. Most of the references rest on desorption peaks with an assumed prefactor, and are uncertain by about 15%. The largest misses, on diamond, are each for one mechanism. These checks, and any counts of repeated searches, are from calculations in our DFT code, another code. On our DFT code's structures for 81 cases, VASP's barriers and energies differed from that code's by a mean 0.016 eV in r²SCAN+rVV10 (1.4% of their mean size), by 0.009 eV or less in HSE06-D3(BJ) and RPBE (under 1%), and by 0.031 eV in rev-vdW-DF2 (3%). In the 38 quickest of 64 cases that were repeated whole, r²SCAN+rVV10's values differed by a median 0.013 eV (1%). But three of those searches ended with another path or site, and had values up to fourfold, or 1.5 eV, apart. RPBE has no dispersion term, so can put a state that dispersion binds, as it does a large adsorbed molecule, far too high. The methods' agreement is therefore also counted without it."}], "members": [{"member": "at facing atoms of two dimer rows (Si–F and Si–H)", "r²SCAN+rVV10": 3.37, "HSE06-D3(BJ)": 3.2, "rev-vdW-DF2": 3.28, "RPBE": 3.0}, {"member": "at neighbouring atoms of two dimers in one row (Si–F and Si–H)", "note": "Its own record lists a doubt.", "r²SCAN+rVV10": 3.34, "HSE06-D3(BJ)": 3.17, "rev-vdW-DF2": 3.22, "RPBE": 2.95}, {"member": "at the two atoms of one dimer (Si–F and Si–H)", "note": "Its own record lists a doubt.", "r²SCAN+rVV10": 3.26, "CCSD(T) on a cluster": 3.14, "HSE06-D3(BJ)": 3.06, "rev-vdW-DF2": 2.95, "RPBE": 2.72, "ωB97M-V on a cluster": 3.26}], "agreement": {"margin": 0.03, "all methods but RPBE and CCSD(T) on a cluster and ωB97M-V on a cluster": {"on_each_member's_sign": {"agree": 3, "disagree": 0}, "on_each_pair's_order": {"agree": 2, "disagree": 0, "too_close_to_tell": 1}}, "all methods": {"on_each_member's_sign": {"agree": 3, "disagree": 0}, "on_each_pair's_order": {"agree": 2, "disagree": 0, "too_close_to_tell": 1}}, "HSE06-D3(BJ) against r²SCAN+rVV10": {"on_each_member's_sign": {"agree": 3, "disagree": 0}, "on_each_pair's_order": {"agree": 2, "disagree": 0, "too_close_to_tell": 1}, "mean_difference": -0.18, "mean_absolute_difference_as_percent_of_the_mean_size": 5.4, "mean_absolute_difference_in_changes_between_members_as_percent_of_their_mean_size": 27.3}, "rev-vdW-DF2 against r²SCAN+rVV10": {"on_each_member's_sign": {"agree": 3, "disagree": 0}, "on_each_pair's_order": {"agree": 2, "disagree": 0, "too_close_to_tell": 1}, "mean_difference": -0.173, "mean_absolute_difference_as_percent_of_the_mean_size": 5.2, "mean_absolute_difference_in_changes_between_members_as_percent_of_their_mean_size": 200.0}, "RPBE against r²SCAN+rVV10": {"on_each_member's_sign": {"agree": 3, "disagree": 0}, "on_each_pair's_order": {"agree": 2, "disagree": 0, "too_close_to_tell": 1}, "mean_difference": -0.433, "mean_absolute_difference_as_percent_of_the_mean_size": 13.0, "mean_absolute_difference_in_changes_between_members_as_percent_of_their_mean_size": 154.5}}}]}